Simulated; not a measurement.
{"formula": "Ca3O2(SO4)", "space_group": "Cmc2_1", "property": "electric field gradients and quadrupole couplings", "method": {"name": "r²SCAN", "program": "dft", "known_error": "In our tests on 74 crystals, 83 quadrupole couplings of various elements lay typically 10% from the measured ones, and within 25% four times in five, though small ones can be far off."}, "notes": ["The gradients are for atoms at rest. Vzz is the tensor's principal value of largest size. A coupling is the size of eQVzz/h, for the isotope's tabulated quadrupole moment Q (Stone, IAEA, INDC(NDS)-0833, 2021). A site's number counts its element's sites in the structure's order.", "The remaining notes are on the crystal's structure and ground state.", "The gap in r²SCAN is typically 20 to 30% too narrow, by our tests."], "caution": "Some of these results are doubtful; see the notes after them.", "structure": {"cell": {"a": 9.112, "b": 11.026, "c": 5.802}, "sites": [["Ca", "4a", 0, 0.0801, 0], ["Ca", "8b", 0.2162, 0.3997, 0.0123], ["S", "4a", 0, 0.3278, 0.5385], ["O", "4a", 0, 0.2912, 0.7887], ["O", "4a", 0, 0.4622, 0.5261], ["O", "8b", 0.1327, 0.28, 0.4233], ["O", "8b", 0.1637, 0.0045, 0.255]], "relaxed_in": "r²SCAN", "starting_structure": "a calculated one from the Alexandria database"}, "values": {"sites": {"Ca1": {"Vzz_1e21_V_per_m2": 6.57, "asymmetry": 0.06, "isotope": "43Ca", "quadrupole_coupling_size_MHz": 6.48, "highest_NQR_line_MHz": 1.39}, "Ca2": {"Vzz_1e21_V_per_m2": 3.25, "asymmetry": 0.58, "isotope": "43Ca", "quadrupole_coupling_size_MHz": 3.2, "highest_NQR_line_MHz": 0.662}, "S": {"Vzz_1e21_V_per_m2": 1.35, "asymmetry": 0.13, "isotope": "33S", "quadrupole_coupling_size_MHz": 2.27, "highest_NQR_line_MHz": 1.14}, "O1": {"Vzz_1e21_V_per_m2": 14.2, "asymmetry": 0.06, "Vzz_axis": "towards a neighbouring S", "isotope": "17O", "quadrupole_coupling_size_MHz": 8.82, "highest_NQR_line_MHz": 2.64}, "O2": {"Vzz_1e21_V_per_m2": 13.9, "asymmetry": 0.06, "Vzz_axis": "along b (towards a neighbouring S)", "isotope": "17O", "quadrupole_coupling_size_MHz": 8.6, "highest_NQR_line_MHz": 2.58}, "O3": {"Vzz_1e21_V_per_m2": 13.6, "asymmetry": 0.18, "Vzz_axis": "towards a neighbouring S", "isotope": "17O", "quadrupole_coupling_size_MHz": 8.42, "highest_NQR_line_MHz": 2.51}, "O4": {"Vzz_1e21_V_per_m2": -1.83, "asymmetry": 0.84, "Vzz_axis": "along c", "isotope": "17O", "quadrupole_coupling_size_MHz": 1.13, "highest_NQR_line_MHz": 0.307}}}, "ground_state": {"method": "r²SCAN", "program": "dft", "energy_above_hull_meV_per_atom": 124, "magnetic_order": "none"}, "notes_on_the_results": {"notes": ["By Löwdin's projections, O1's p orbital along the axis of Vzz holds 1.44 electrons, and the two across it 1.79 each on average; O2's p orbital along the axis of Vzz holds 1.44 electrons, and the two across it 1.78 each on average; O3's p orbital along the axis of Vzz holds 1.44 electrons, and the two across it 1.78 each on average. These counts move charge from anions to cations, so they compare only between sites with like neighbours, and to about 0.03 electron. In our tests such counts followed large changes of a gradient, but not always those of about 10%.", "Where the asymmetry is near 1, Vzz's sign and axis say little."]}, "run_times": {"this_property": ["r²SCAN single point with electric field gradients (20 atoms, 128 k-points): 25 s on 4 vCPUs (AMD EPYC).", "r²SCAN single point (20 atoms, 128 k-points): 38 s on 4 vCPUs (AMD EPYC).", "Together these used 4.2 vCPU-minutes."]}}